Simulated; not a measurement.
{"material": "amorphous Pr₀.₉Hf₀.₁O₁.₅₅ on InGaAs₂", "family": "amorphous insulators on silicon, germanium and other cubic channels", "design": {"channel": "InGaAs2", "host": "Pr", "guest": "Hf", "share": 0.1, "nitrogen": 0}, "what": "one periodic stack of amorphous Pr₀.₉Hf₀.₁O₁.₅₅ and InGaAs₂(001), with two interfaces", "formula": "Ga24Hf5In24Pr46As40O91", "method": "A stack is periodic, with two abrupt interfaces on InGaAs₂(001), and has no native oxide, interlayer, hydrogen or fixed charge. Both of the channel's faces end in Ga and In. The insulator has just enough extra anions to take the electrons of the faces' cut bonds. The channel is an unstrained, ordered cell of eight atoms, and not a random alloy. The insulator was melted and quenched between the faces by the learned potential PET-MAD, with every mass set to 25 u, under restraints that keep the channel whole, its back bonds free of anions, the anions apart and the film unpolarised. Then r²SCAN relaxed it for up to about eight steps at one k-point, with the channel's inner planes held, and lined up the two sides by the potentials at their atoms. The insulator's edges are medians over 6 cells of the glass alone, which PET-MAD quenched and r²SCAN relaxed. They are from PBE0 with 1/ε∞ of exact exchange, in one snapshot of PET-MAD's zero-point and 300 K vibrations. The channel's edges are HSE06's at r²SCAN's lattice, with the valence edge raised as spin–orbit coupling raises r²SCAN's. The code is our DFT code, but for the channel's lattice and spin–orbit shift and the glass's ε∞, which are VASP's.", "check_against_measurements": {"summary": "This method failed its check, against internal photoemission from one group on 12 channels and photoemission from seven groups on silicon. Between channels, a change in the insulator's conduction edge over the channel's valence edge was 0.68 eV off (root mean square), where 0.5 was allowed and predicting no change gives 0.70. A change of insulator was 0.69 eV off for electrons, against 0.64, and 0.87 for holes, against 0.92. Without silica, both were about twice as far off as predicting no change. Against internal photoemission, the conduction edges of insulators other than silica lay 0.5 eV too low on silicon, on average, and 0.5 eV too high on germanium. Barriers for holes were 0.7 eV too high on average, and Al₂O₃'s and HfO₂'s on silicon 0.9 to 2.3 eV too high. Nine of the alloy channels weren't compared, SiGe among them. The channel's gap, which the barrier for electrons subtracts, is unchecked, as are the density, the permittivity and the bonds.", "properties": {}}, "known_limit": "Where our DFT code holds a lanthanide's 4f shell in the core, it uses pslibrary's PAW files with an added f projector. That projector was set by agreement with VASP, so a repeat in VASP isn't wholly independent.", "caveats": ["The potential feels no long-range field, and it sets where the ions near the interface end up, and so the interface's dipole. Melting eight pairs again in r²SCAN moved their mean barriers by up to 0.7 eV, and the standard errors leave that out.", "A stack has a gap if r²SCAN gives it over 0.3 eV at its one k-point. The others are averaged in, and the mean is unsound if they are the majority.", "The learned potential treated Pr as La. DFT has Pr with its 4f shell in the core, so the edges leave out any 4f levels.", "By our own rule, a cell is partly crystallised if its cations' strongest Bragg peak is over half a perfect crystal's. Glassy ones have 0.15 to 0.4 of it, and some lie between.", "The hybrid's gaps of these glasses can miss those of real films by about 2 eV either way. Silica's is 9.9 eV against a measured 8.9 (Afanas'ev and Stesmans, 2000)."], "this_stack": {"electron_barrier_ev": 2.38, "hole_barrier_ev": 1.943, "r2scan_gap_at_one_k_point_ev": 1.504}, "mean_of_all_stacks": {"electron_barrier_ev": 2.492, "hole_barrier_ev": 1.83, "percent_with_a_gap": 100.0}, "partly_crystallised": false, "strongest_bragg_peak_of_the_cations": 0.234, "mean_atom_of_the_channel_faces": {"bonds_to_insulator_anions": 2.0, "bonds_to_insulator_cations": 0.0, "bonds_along_the_face": 0.0, "share_with_under_four_bonds": 0.0}, "largest_force_left_ev_angstrom": 0.233, "quench_ps": 13.8, "structure_from_learned_potential": {"lattice_angstrom": [[11.782, 0.0, 0.0], [0.0, 11.782, 0.0], [0.0, 0.0, 34.704]], "sites_fractional": [["Ga", 0.0109, 0.0308, 0.4275], ["In", 0.2402, 0.208, 0.4205], ["Ga", 0.0123, 0.4792, 0.4213], ["In", 0.2541, 0.7962, 0.4378], ["Ga", 0.4912, 0.9795, 0.4258], ["In", 0.784, 0.2884, 0.4208], ["Ga", 0.522, 0.5193, 0.4238], ["In", 0.7458, 0.7221, 0.4202], ["As", 0.1296, 0.3624, 0.3801], ["As", 0.3939, 0.1107, 0.3802], ["As", 0.1094, 0.8811, 0.3872], ["As", 0.3768, 0.6391, 0.3906], ["As", 0.6131, 0.3745, 0.3815], ["As", 0.8897, 0.1352, 0.3809], ["As", 0.6195, 0.8689, 0.3839], ["As", 0.9003, 0.6183, 0.3808], ["Ga", 0.0032, 0.2523, 0.3372], ["In", 0.2453, 0.9946, 0.3395], ["Ga", 0.0024, 0.7524, 0.3398], ["In", 0.2572, 0.5075, 0.3413], ["Ga", 0.5009, 0.2483, 0.3388], ["In", 0.7505, 0.002, 0.3406], ["Ga", 0.4973, 0.7487, 0.3412], ["In", 0.7523, 0.5012, 0.3392], ["As", 0.1151, 0.125, 0.2971], ["As", 0.385, 0.375, 0.2971], ["As", 0.1151, 0.625, 0.2971], ["As", 0.385, 0.875, 0.2971], ["As", 0.6151, 0.125, 0.2971], ["As", 0.885, 0.375, 0.2971], ["As", 0.6151, 0.625, 0.2971], ["As", 0.885, 0.875, 0.2971], ["Ga", 0.0, 0.0, 0.2546], ["In", 0.25, 0.25, 0.2546], ["Ga", 0.0, 0.5, 0.2546], ["In", 0.25, 0.75, 0.2546], ["Ga", 0.5, 0.0, 0.2546], ["In", 0.75, 0.25, 0.2546], ["Ga", 0.5, 0.5, 0.2546], ["In", 0.75, 0.75, 0.2546], ["As", 0.1151, 0.375, 0.2122], ["As", 0.385, 0.125, 0.2122], ["As", 0.1151, 0.875, 0.2122], ["As", 0.385, 0.625, 0.2122], ["As", 0.6151, 0.375, 0.2122], ["As", 0.885, 0.125, 0.2122], ["As", 0.6151, 0.875, 0.2122], ["As", 0.885, 0.625, 0.2122], ["Ga", 0.0, 0.25, 0.1697], ["In", 0.25, 0.0, 0.1697], ["Ga", 0.0, 0.75, 0.1697], ["In", 0.25, 0.5, 0.1697], ["Ga", 0.5, 0.25, 0.1697], ["In", 0.75, 0.0, 0.1697], ["Ga", 0.5, 0.75, 0.1697], ["In", 0.75, 0.5, 0.1697], ["As", 0.1151, 0.125, 0.1273], ["As", 0.385, 0.375, 0.1273], ["As", 0.1151, 0.625, 0.1273], ["As", 0.385, 0.875, 0.1273], ["As", 0.6151, 0.125, 0.1273], ["As", 0.885, 0.375, 0.1273], ["As", 0.6151, 0.625, 0.1273], ["As", 0.885, 0.875, 0.1273], ["Ga", 0.0012, 0.0027, 0.0863], ["In", 0.255, 0.2458, 0.0842], ["Ga", 1.0, 0.5023, 0.084], ["In", 0.2491, 0.7512, 0.0847], ["Ga", 0.4992, 0.0008, 0.0867], ["In", 0.7458, 0.2537, 0.0861], ["Ga", 0.5006, 0.4991, 0.0844], ["In", 0.7581, 0.7396, 0.0836], ["As", 0.1204, 0.3767, 0.0435], ["As", 0.3904, 0.1182, 0.0402], ["As", 0.1178, 0.8861, 0.0415], ["As", 0.3948, 0.635, 0.0423], ["As", 0.6152, 0.3641, 0.0373], ["As", 0.8886, 0.133, 0.0459], ["As", 0.622, 0.8804, 0.0483], ["As", 0.8955, 0.6257, 0.0346], ["Ga", 0.0008, 0.2539, 0.0034], ["In", 0.2802, 0.9723, 0.9974], ["Ga", 0.9864, 0.7996, 0.9959], ["In", 0.2516, 0.5088, 0.0041], ["Ga", 0.5275, 0.2011, 0.9941], ["In", 0.7527, 0.0083, 0.007], ["Ga", 0.5076, 0.7824, 0.0021], ["In", 0.7891, 0.4553, 0.9994], ["O", 0.0571, 0.78, 0.9495], ["O", 0.9536, 0.4931, 0.6114], ["Pr", 0.3962, 0.7025, 0.6344], ["O", 0.2939, 0.9841, 0.6832], ["O", 0.5529, 0.4753, 0.77], ["O", 0.2014, 0.465, 0.6251], ["Pr", 0.0748, 0.577, 0.6606], ["Hf", 0.6438, 0.518, 0.6537], ["Pr", 0.5572, 0.829, 0.8361], ["O", 0.9021, 0.6803, 0.7834], ["O", 0.4162, 0.963, 0.8577], ["O", 0.0746, 0.6419, 0.5551], ["O", 0.7408, 0.2735, 0.4794], ["Pr", 0.9663, 0.2235, 0.4964], ["O", 0.6415, 0.6444, 0.8313], ["O", 0.2568, 0.9958, 0.9392], ["O", 0.9364, 0.8916, 0.7185], ["Pr", 0.6852, 0.3009, 0.7862], ["O", 0.2118, 0.5826, 0.9518], ["Hf", 0.9561, 0.2693, 0.9172], ["O", 0.3578, 0.0443, 0.7849], ["O", 0.4937, 0.1785, 0.6237], ["Pr", 0.364, 0.3766, 0.7584], ["O", 0.1118, 0.6393, 0.8807], ["O", 0.4904, 0.2509, 0.7957], ["Pr", 0.3284, 0.0444, 0.6201], ["O", 0.3184, 0.3976, 0.5431], ["O", 0.8029, 0.1911, 0.9123], ["Pr", 0.2071, 0.3267, 0.6702], ["O", 0.0719, 0.6757, 0.7244], ["Pr", 0.6848, 0.6211, 0.7621], ["O", 0.425, 0.7995, 0.7806], ["O", 0.6813, 0.8256, 0.7382], ["O", 0.0343, 0.1679, 0.9608], ["O", 0.2173, 0.2135, 0.6021], ["O", 0.9689, 0.7413, 0.6461], ["Pr", 0.8032, 0.3708, 0.5895], ["O", 0.8185, 0.7533, 0.473], ["Pr", 0.9815, 0.7829, 0.8542], ["O", 0.6939, 0.4582, 0.9493], ["Pr", 0.5219, 0.5276, 0.9637], ["O", 0.8945, 0.4118, 0.892], ["Pr", 0.8011, 0.7854, 0.6828], ["O", 0.8113, 0.4594, 0.7782], ["Pr", 0.4631, 0.346, 0.5833], ["O", 0.284, 0.4377, 0.8556], ["Pr", 0.5367, 0.2469, 0.4848], ["O", 0.6424, 0.9519, 0.5462], ["O", 0.147, 0.8793, 0.8734], ["Pr", 0.1419, 0.2899, 0.8385], ["Pr", 0.997, 0.513, 0.7594], ["O", 0.9577, 0.2921, 0.5602], ["O", 0.456, 0.8854, 0.6097], ["O", 0.4849, 0.445, 0.4691], ["O", 0.1293, 0.9619, 0.6144], ["O", 0.7193, 0.6053, 0.6957], ["Pr", 0.2787, 0.447, 0.4801], ["O", 0.4863, 0.5159, 0.6338], ["O", 0.0632, 0.0848, 0.5397], ["Pr", 0.2702, 0.8785, 0.8162], ["Pr", 0.7207, 0.4784, 0.4947], ["O", 0.944, 0.9126, 0.8006], ["Pr", 0.7595, 0.7907, 0.9295], ["O", 0.3366, 0.6904, 0.8594], ["O", 0.8038, 0.1563, 0.8079], ["O", 0.3189, 0.5545, 0.7896], ["Pr", 0.4853, 0.5145, 0.8388], ["O", 0.3666, 0.2402, 0.7054], ["Pr", 0.0273, 0.1399, 0.6044], ["Pr", 0.4794, 0.0219, 0.9211], ["Pr", 0.4997, 0.8928, 0.7253], ["O", 0.6667, 0.9604, 0.8104], ["Pr", 0.2316, 0.0954, 0.7363], ["Pr", 0.7959, 0.0055, 0.7634], ["Pr", 0.1039, 0.4479, 0.5672], ["O", 0.4761, 0.2213, 0.9438], ["O", 0.3973, 0.8516, 0.9733], ["O", 0.257, 0.4865, 0.7126], ["Hf", 0.2085, 0.5821, 0.8352], ["O", 0.1155, 0.1258, 0.4516], ["O", 0.9254, 0.8323, 0.5416], ["Pr", 0.0238, 0.5437, 0.929], ["O", 0.1096, 0.365, 0.9125], ["Pr", 0.997, 0.6674, 0.4939], ["Pr", 0.6315, 0.9729, 0.6125], ["Pr", 0.8156, 0.5232, 0.847], ["Pr", 0.8851, 0.2659, 0.6885], ["Pr", 0.7943, 0.9216, 0.5037], ["O", 0.2274, 0.7207, 0.6626], ["O", 0.6243, 0.3701, 0.547], ["O", 0.7376, 0.8216, 0.6237], ["O", 0.7242, 0.5561, 0.6078], ["Pr", 0.1199, 0.8905, 0.5471], ["O", 0.1387, 0.7207, 0.8018], ["O", 0.6495, 0.5906, 0.4427], ["O", 0.4499, 0.167, 0.5367], ["O", 0.0222, 0.162, 0.8782], ["O", 0.2919, 0.9919, 0.5501], ["O", 0.3908, 0.8961, 0.4564], ["Pr", 0.2842, 0.6702, 0.7359], ["O", 0.6895, 0.3599, 0.6594], ["O", 0.6335, 0.9046, 0.8969], ["Hf", 0.4339, 0.1289, 0.8311], ["O", 0.5595, 0.0532, 0.4667], ["O", 0.8956, 0.4093, 0.4482], ["Pr", 0.064, 0.0037, 0.92], ["O", 0.5681, 0.1411, 0.87], ["O", 0.89, 0.9153, 0.8927], ["O", 0.0735, 0.4748, 0.8189], ["O", 0.7367, 0.1922, 0.7273], ["O", 0.1589, 0.7934, 0.488], ["O", 0.2045, 0.2604, 0.7756], ["O", 0.1652, 0.8978, 0.7504], ["O", 0.8663, 0.6603, 0.894], ["O", 0.4834, 0.4533, 0.9039], ["Pr", 0.2458, 0.1861, 0.5292], ["O", 0.4487, 0.7292, 0.6952], ["Pr", 0.6445, 0.3066, 0.9061], ["Pr", 0.8787, 0.6782, 0.5869], ["O", 0.6611, 0.401, 0.8476], ["O", 0.9222, 0.3629, 0.9735], ["Pr", 0.7722, 0.0544, 0.8634], ["O", 0.8501, 0.203, 0.6285], ["O", 0.3713, 0.4077, 0.9777], ["O", 0.5965, 0.0142, 0.6816], ["O", 0.1245, 0.3367, 0.5048], ["O", 0.5982, 0.712, 0.9659], ["O", 0.8569, 0.8819, 0.9811], ["Pr", 0.3139, 0.3436, 0.9182], ["Hf", 0.0171, 0.8055, 0.7621], ["O", 0.0703, 0.1756, 0.6786], ["O", 0.6235, 0.0847, 0.9754], ["O", 0.9114, 0.0309, 0.4682], ["Pr", 0.2462, 0.7565, 0.9187], ["O", 0.3311, 0.2588, 0.4692], ["O", 0.3145, 0.1974, 0.8624], ["Pr", 0.5636, 0.2038, 0.6844], ["Pr", 0.1131, 0.877, 0.6736], ["Pr", 0.4634, 0.9628, 0.5206], ["O", 0.1097, 0.5488, 0.4555], ["O", 0.8563, 0.5422, 0.5322], ["O", 0.0093, 0.4171, 0.6987]]}, "structure_after_r2scan": {"lattice_angstrom": [[11.782, 0.0, 0.0], [0.0, 11.782, 0.0], [0.0, 0.0, 34.704]], "sites_fractional": [["Ga", 0.0005, 0.0372, 0.4289], ["In", 0.2356, 0.2106, 0.4225], ["Ga", 0.0118, 0.4812, 0.4243], ["In", 0.2472, 0.8012, 0.439], ["Ga", 0.4863, 0.986, 0.4246], ["In", 0.7815, 0.2872, 0.4217], ["Ga", 0.5208, 0.5209, 0.4248], ["In", 0.7422, 0.7206, 0.4207], ["As", 0.1268, 0.365, 0.3812], ["As", 0.3876, 0.1158, 0.3796], ["As", 0.1027, 0.8834, 0.3879], ["As", 0.3767, 0.6431, 0.3911], ["As", 0.6114, 0.3752, 0.3819], ["As", 0.886, 0.1378, 0.38], ["As", 0.6167, 0.8694, 0.3843], ["As", 0.8987, 0.618, 0.3814], ["Ga", 0.0039, 0.2534, 0.3378], ["In", 0.2427, 0.993, 0.3403], ["Ga", 0.0017, 0.7522, 0.3405], ["In", 0.2576, 0.5081, 0.3428], ["Ga", 0.5001, 0.2491, 0.339], ["In", 0.7492, 0.0004, 0.3411], ["Ga", 0.4965, 0.7491, 0.3416], ["In", 0.7517, 0.5004, 0.3399], ["As", 0.1151, 0.125, 0.2971], ["As", 0.385, 0.375, 0.2971], ["As", 0.1151, 0.625, 0.2971], ["As", 0.385, 0.875, 0.2971], ["As", 0.6151, 0.125, 0.2971], ["As", 0.885, 0.375, 0.2971], ["As", 0.6151, 0.625, 0.2971], ["As", 0.885, 0.875, 0.2971], ["Ga", 0.0, 0.0, 0.2546], ["In", 0.25, 0.25, 0.2546], ["Ga", 0.0, 0.5, 0.2546], ["In", 0.25, 0.75, 0.2546], ["Ga", 0.5, 0.0, 0.2546], ["In", 0.75, 0.25, 0.2546], ["Ga", 0.5, 0.5, 0.2546], ["In", 0.75, 0.75, 0.2546], ["As", 0.1151, 0.375, 0.2122], ["As", 0.385, 0.125, 0.2122], ["As", 0.1151, 0.875, 0.2122], ["As", 0.385, 0.625, 0.2122], ["As", 0.6151, 0.375, 0.2122], ["As", 0.885, 0.125, 0.2122], ["As", 0.6151, 0.875, 0.2122], ["As", 0.885, 0.625, 0.2122], ["Ga", 0.0, 0.25, 0.1697], ["In", 0.25, 0.0, 0.1697], ["Ga", 0.0, 0.75, 0.1697], ["In", 0.25, 0.5, 0.1697], ["Ga", 0.5, 0.25, 0.1697], ["In", 0.75, 0.0, 0.1697], ["Ga", 0.5, 0.75, 0.1697], ["In", 0.75, 0.5, 0.1697], ["As", 0.1151, 0.125, 0.1273], ["As", 0.385, 0.375, 0.1273], ["As", 0.1151, 0.625, 0.1273], ["As", 0.385, 0.875, 0.1273], ["As", 0.6151, 0.125, 0.1273], ["As", 0.885, 0.375, 0.1273], ["As", 0.6151, 0.625, 0.1273], ["As", 0.885, 0.875, 0.1273], ["Ga", 0.0016, 0.0021, 0.0854], ["In", 0.2537, 0.2474, 0.0832], ["Ga", 0.9994, 0.5018, 0.0828], ["In", 0.2487, 0.7507, 0.0841], ["Ga", 0.4982, 0.0005, 0.0859], ["In", 0.7461, 0.2531, 0.0853], ["Ga", 0.5015, 0.4976, 0.0833], ["In", 0.7571, 0.7399, 0.0827], ["As", 0.1182, 0.3758, 0.0418], ["As", 0.3847, 0.1131, 0.0394], ["As", 0.1141, 0.8813, 0.0405], ["As", 0.3947, 0.6341, 0.042], ["As", 0.6094, 0.3597, 0.0369], ["As", 0.889, 0.1319, 0.045], ["As", 0.6192, 0.8794, 0.0473], ["As", 0.8914, 0.6229, 0.0337], ["Ga", 0.9978, 0.2535, 0.0005], ["In", 0.2754, 0.9657, 0.9953], ["Ga", 0.9789, 0.799, 0.9941], ["In", 0.2499, 0.5101, 0.0025], ["Ga", 0.5206, 0.1928, 0.9924], ["In", 0.7495, 0.0092, 0.0062], ["Ga", 0.5064, 0.7784, 0.0004], ["In", 0.785, 0.4491, 0.9981], ["O", 0.0465, 0.7891, 0.9472], ["O", 0.9356, 0.5035, 0.6117], ["Pr", 0.3539, 0.6857, 0.6365], ["O", 0.3147, 0.9781, 0.6887], ["O", 0.5451, 0.4625, 0.77], ["O", 0.1785, 0.477, 0.6268], ["Pr", 0.044, 0.5752, 0.6639], ["Hf", 0.6143, 0.5166, 0.6502], ["Pr", 0.5334, 0.8178, 0.8321], ["O", 0.8914, 0.6652, 0.7928], ["O", 0.3993, 0.9511, 0.8572], ["O", 0.0748, 0.6556, 0.5563], ["O", 0.7378, 0.2742, 0.4796], ["Pr", 0.9618, 0.2274, 0.499], ["O", 0.6255, 0.6368, 0.8298], ["O", 0.2452, 0.979, 0.9373], ["O", 0.9031, 0.8827, 0.7199], ["Pr", 0.6788, 0.2911, 0.7857], ["O", 0.2022, 0.5937, 0.9534], ["Hf", 0.9573, 0.2662, 0.9132], ["O", 0.3461, 0.0327, 0.7829], ["O", 0.4915, 0.1363, 0.622], ["Pr", 0.3623, 0.3714, 0.7554], ["O", 0.1063, 0.638, 0.8796], ["O", 0.4874, 0.2355, 0.7905], ["Pr", 0.31, 0.0321, 0.6238], ["O", 0.3219, 0.392, 0.5465], ["O", 0.8046, 0.1855, 0.9055], ["Pr", 0.2026, 0.3328, 0.6707], ["O", 0.039, 0.6689, 0.7271], ["Pr", 0.6762, 0.6075, 0.7613], ["O", 0.3942, 0.7888, 0.7793], ["O", 0.6569, 0.8062, 0.7454], ["O", 0.024, 0.1625, 0.9589], ["O", 0.2117, 0.2142, 0.6055], ["O", 0.9388, 0.7435, 0.6495], ["Pr", 0.795, 0.3697, 0.5956], ["O", 0.8175, 0.7635, 0.4715], ["Pr", 0.9688, 0.7739, 0.8547], ["O", 0.689, 0.4396, 0.9489], ["Pr", 0.5202, 0.5203, 0.961], ["O", 0.9008, 0.4102, 0.8889], ["Pr", 0.7581, 0.7918, 0.6829], ["O", 0.8056, 0.4483, 0.7778], ["Pr", 0.4714, 0.3294, 0.5857], ["O", 0.2832, 0.4371, 0.857], ["Pr", 0.5323, 0.2549, 0.4865], ["O", 0.6234, 0.9429, 0.5439], ["O", 0.1317, 0.8792, 0.8712], ["Pr", 0.1545, 0.2849, 0.8369], ["Pr", 0.9899, 0.5058, 0.7632], ["O", 0.9468, 0.2952, 0.5624], ["O", 0.4201, 0.8609, 0.6112], ["O", 0.4777, 0.4475, 0.4691], ["O", 0.1109, 0.9622, 0.6169], ["O", 0.6921, 0.6028, 0.693], ["Pr", 0.2754, 0.4471, 0.4849], ["O", 0.4613, 0.5188, 0.6277], ["O", 0.0552, 0.0902, 0.5414], ["Pr", 0.2502, 0.8791, 0.8152], ["Pr", 0.7244, 0.474, 0.4963], ["O", 0.9031, 0.8985, 0.8016], ["Pr", 0.7516, 0.7896, 0.9282], ["O", 0.3316, 0.6922, 0.8583], ["O", 0.7904, 0.1394, 0.8052], ["O", 0.3125, 0.544, 0.7891], ["Pr", 0.4801, 0.5013, 0.8372], ["O", 0.3673, 0.2428, 0.7003], ["Pr", 0.0246, 0.1464, 0.6059], ["Pr", 0.4672, 0.0108, 0.9177], ["Pr", 0.4706, 0.8831, 0.7256], ["O", 0.6028, 0.9821, 0.8056], ["Pr", 0.2227, 0.0907, 0.7346], ["Pr", 0.7569, 0.9927, 0.7618], ["Pr", 0.0846, 0.4618, 0.5685], ["O", 0.4641, 0.2086, 0.9428], ["O", 0.401, 0.8542, 0.9711], ["O", 0.2498, 0.4832, 0.7115], ["Hf", 0.2068, 0.5795, 0.8352], ["O", 0.1056, 0.1323, 0.4517], ["O", 0.916, 0.8359, 0.5427], ["Pr", 0.0207, 0.5371, 0.9271], ["O", 0.1125, 0.3613, 0.9145], ["Pr", 0.9917, 0.6782, 0.496], ["Pr", 0.5933, 0.9456, 0.611], ["Pr", 0.8021, 0.5195, 0.8466], ["Pr", 0.9034, 0.2404, 0.698], ["Pr", 0.787, 0.9236, 0.5052], ["O", 0.189, 0.7202, 0.668], ["O", 0.6259, 0.3643, 0.5465], ["O", 0.7195, 0.8061, 0.6194], ["O", 0.7062, 0.5511, 0.6069], ["Pr", 0.1112, 0.8976, 0.549], ["O", 0.1279, 0.7165, 0.8004], ["O", 0.6494, 0.5887, 0.4448], ["O", 0.4464, 0.1717, 0.5376], ["O", 0.034, 0.1631, 0.8755], ["O", 0.2842, 0.9976, 0.5521], ["O", 0.387, 0.9002, 0.4549], ["Pr", 0.2624, 0.6665, 0.7376], ["O", 0.6343, 0.3505, 0.6481], ["O", 0.62, 0.8907, 0.8926], ["Hf", 0.4426, 0.1097, 0.8263], ["O", 0.5491, 0.066, 0.4647], ["O", 0.8951, 0.4053, 0.4494], ["Pr", 0.0495, 0.9991, 0.9174], ["O", 0.5656, 0.1292, 0.8705], ["O", 0.8776, 0.9125, 0.8921], ["O", 0.0781, 0.4656, 0.8191], ["O", 0.7238, 0.1839, 0.7257], ["O", 0.1535, 0.8056, 0.489], ["O", 0.2007, 0.2586, 0.7724], ["O", 0.1304, 0.9023, 0.7497], ["O", 0.8548, 0.655, 0.8948], ["O", 0.4822, 0.4429, 0.9029], ["Pr", 0.242, 0.1956, 0.5344], ["O", 0.4213, 0.7169, 0.6963], ["Pr", 0.6362, 0.2917, 0.9053], ["Pr", 0.8586, 0.6844, 0.5889], ["O", 0.6546, 0.3877, 0.847], ["O", 0.9209, 0.3641, 0.9715], ["Pr", 0.7537, 0.0425, 0.8609], ["O", 0.8605, 0.2198, 0.6366], ["O", 0.3661, 0.4066, 0.9762], ["O", 0.6136, 0.9786, 0.6826], ["O", 0.1199, 0.3413, 0.5084], ["O", 0.5958, 0.7045, 0.9653], ["O", 0.8468, 0.8784, 0.9807], ["Pr", 0.3148, 0.3344, 0.9163], ["Hf", 0.9897, 0.801, 0.7638], ["O", 0.08, 0.1574, 0.6834], ["O", 0.6242, 0.0859, 0.9733], ["O", 0.9, 0.0415, 0.4693], ["Pr", 0.2353, 0.7609, 0.9168], ["O", 0.3243, 0.26, 0.471], ["O", 0.3278, 0.1931, 0.8585], ["Pr", 0.5598, 0.1808, 0.6824], ["Pr", 0.0734, 0.8717, 0.6758], ["Pr", 0.4504, 0.9757, 0.5176], ["O", 0.107, 0.5525, 0.4585], ["O", 0.8604, 0.5526, 0.5308], ["O", 0.0032, 0.4066, 0.7011]]}, "definitions": "The barrier for holes is the channel's valence edge less the insulator's, and that for electrons is the insulator's conduction edge less the channel's. By our own rule, the glass's valence edge passes over one filled level for every 20 anions, which in oxides usually puts it 0.2 to 0.7 eV under the highest, and with nitrogen can put it further. Its conduction edge passes over up to as many empty levels that are spread over fewer than ten atoms.", "run_times": ["r²SCAN and HSE06 on the channel's crystal in our DFT code (8 atoms): 279 s on 16 vCPUs (AMD EPYC).", "melt, quench and vibrations of the glass with PET-MAD, 6 runs (97 atoms): 2,466 to 2,612 s each on 4 vCPUs (AMD EPYC).", "r²SCAN relaxation of the glass in our DFT code, 6 runs (97 atoms): 261 to 1,078 s each on 16 vCPUs (AMD EPYC, Intel Xeon).", "levels of the glass in our DFT code, once with HSE06 and twice with dielectric-dependent PBE0, 6 runs (97 atoms): 232 to 570 s each on 16 vCPUs (AMD EPYC, Intel Xeon).", "melt and quench of the insulator on the channel with PET-MAD, 10 runs (230 atoms): 628 to 1,775 s each on 16 vCPUs (AMD EPYC, Intel Xeon).", "r²SCAN relaxation of the stack in our DFT code, 10 runs (230 atoms): 394 to 1,621 s each on 16 vCPUs (AMD EPYC, Intel Xeon)."]}